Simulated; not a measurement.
{"formula": "K3NpPu3S8", "space_group": "R-3m", "property": "orbital make-up of the electronic states", "method": {"name": "r²SCAN+rVV10, with Löwdin's projections of the states", "program": "our DFT code", "known_error": "In our tests on 61 crystals, our DFT code and VASP agreed within 0.05 eV on a centre and 1 point on a share nine times in ten, but another choice of orbitals often changes a share by 10 to 60% of itself, and typically moves a centre by 0.1 eV, or by 0.3 for an early metal's d and 0.7 for a metal's p."}, "notes": ["Our DFT code projects the states on free atoms' orbitals, made orthogonal by Löwdin's method, and our own script averages over energy, so counts and shares are approximate.", "A shell's centre is the mean energy of the middle 80% of its filled states, over all its element's atoms, and its marks are the means around their 10% and 90% points. Its count includes its share of the bonds, so a formally empty shell has one too.", "Energies are from the valence-band top, and states are counted down to −12 eV, or −17 for K 3p, Np 6d, Pu 6d and S 3p. A shell may have gaps between its marks, so its centre is a mean and needn't be a level. Weight in a distant band can pull a mark far out, and the centre too.", "In reality the 5f states of Np and Pu are much changed by spin–orbit coupling and by correlation, which are left out, so their figures are only a rough guide.", "The shares of the highest filled and the lowest empty state are means over any states that are degenerate with them. Those within 0.3 eV can differ, since a flatter band nearby can outweigh that state.", "The rest of the states lies in shells that aren't named, such as most elements' outer s, or in no orbital, as between the atoms. Most metals' empty p shells aren't projected on, so their neighbours' counts and shares take in part of that weight.", "The d shells of Np and Pu are wide enough to take in part of the neighbours' states, so their weight in the filled states can be too high.", "The remaining notes are on the crystal's structure and ground state.", "A partly filled 5f shell has several states in r²SCAN, and a calculation can end in one that is up to 0.1 eV per atom above the lowest, with another gap and another ranking of the magnetic orders.", "The ground state's moments on neptunium and plutonium are the spins alone, without the orbital moments that spin–orbit coupling brings. The real moments on neptunium and plutonium, and their order, may be quite different, or they may vanish.", "r²SCAN puts the filled 5f levels of neptunium and plutonium too high and the empty ones too low, so the real gap may be much wider than r²SCAN's.", "r²SCAN+rVV10 can choose the wrong magnetic order, or give one to a crystal that really has none."], "caution": "The crystal's structure or ground state is in some doubt; see the notes after the results.", "structure": {"cell": {"a": 8.207, "c": 21.852}, "sites": [["K", "9d", 0.5, 0, 0.5], ["Np", "3a", 0, 0, 0], ["Pu", "9e", 0.5, 0, 0], ["S", "6c", 0, 0, 0.2653], ["S", "18h", 0.1616, 0.8384, 0.0661]], "relaxed_in": "r²SCAN+rVV10", "starting_structure": "a calculated one from the Alexandria database"}, "values": {"filled_shells": {"K 3p": {"electrons_per_atom": 6.0, "centre_eV": -14.1, "lower_mark_eV": -14.2, "upper_mark_eV": -13.8}, "Np 6d": {"electrons_per_atom": 2.3, "centre_eV": null, "lower_mark_eV": null, "upper_mark_eV": -2.5}, "Np 5f": {"electrons_per_atom": 3.9, "centre_eV": -1.41, "lower_mark_eV": -2.7, "upper_mark_eV": -0.9}, "Pu 6d": {"electrons_per_atom": 2.0, "centre_eV": null, "lower_mark_eV": null, "upper_mark_eV": -2.4}, "Pu 5f": {"electrons_per_atom": 5.3, "centre_eV": -0.71, "lower_mark_eV": -2.2, "upper_mark_eV": -0.2}, "S 3p": {"electrons_per_atom": 4.6, "centre_eV": -2.85, "lower_mark_eV": -3.9, "upper_mark_eV": -2.0}}, "shares_within_0.3_eV_of_the_valence_band_top_percent": {"Pu 5f": 92, "S 3p": 4, "Np 5f": 2, "Pu 6d": 1, "the rest": 1}, "shares_within_0.3_eV_of_the_conduction_band_bottom_percent": {"Np 5f": 53, "Pu 5f": 34, "Pu 6d": 5, "S 3p": 5, "Np 6d": 1, "the rest": 2}, "shares_of_the_highest_filled_state_percent": {"Pu 5f": 68, "S 3p": 24, "Np 5f": 6, "the rest": 1}, "shares_of_the_lowest_empty_state_percent": {"Np 5f": 70, "Pu 5f": 18, "Pu 6d": 8, "S 3p": 2, "the rest": 2}, "other_spins_edge_below_the_valence_band_top_eV": 1.84, "other_spins_edge_above_the_conduction_band_bottom_eV": 0.9, "top_and_bottom_have_opposite_spins": false}, "ground_state": {"method": "r²SCAN+rVV10", "program": "our DFT code", "energy_above_hull_meV_per_atom": 8, "magnetic_order": "ferromagnetic", "kind_of_order_is_decided_in_this_method": false}, "notes_on_the_results": {"notes": ["Part of Np 6d lies far down, among the s bands, which pull its lower mark down to −12.6 eV, and can pull its centre too, which comes out at −4.73 eV, so neither is given as a value.", "Part of Pu 6d lies far down, among the s bands, which pull its lower mark down to −12.6 eV, and can pull its centre too, which comes out at −4.91 eV, so neither is given as a value.", "The highest energy at which K 3p holds most of the states is −13.98 eV, and the next band begins 0.65 eV above that.", "The remaining notes are on the crystal's structure and ground state.", "The magnetic order is undecided, since the states that were compared may fill their orbitals differently."]}, "run_times": {"this_property": ["Our DFT code, r²SCAN+rVV10 single point with density of states (15 atoms, 98 k-points, 19×19×19 k-mesh for the density of states, spin-polarised): 9.2 min on 16 vCPUs (Intel Xeon)."]}}